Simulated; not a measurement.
{"formula": "Li3BiO(OH)4·2H2O", "space_group": "P-1", "property": "orbital make-up of the electronic states", "method": {"name": "r²SCAN+rVV10, with Löwdin's projections of the states", "program": "our DFT code", "known_error": "In our tests on 61 crystals, our DFT code and VASP agreed within 0.05 eV on a centre and 1 point on a share nine times in ten, but another choice of orbitals often changes a share by 10 to 60% of itself, and typically moves a centre by 0.1 eV, or by 0.3 for an early metal's d and 0.7 for a metal's p."}, "notes": ["Our DFT code projects the states on free atoms' orbitals, made orthogonal by Löwdin's method, and our own script averages over energy, so counts and shares are approximate.", "A shell's centre is the mean energy of the middle 80% of its filled states, over all its element's atoms, and its marks are the means around their 10% and 90% points. Its count includes its share of the bonds, so a formally empty shell has one too.", "What a shell has below the lowest energy that is counted, as in the 2s bands of N, O and F, is left out, so its count can be short.", "Energies are from the valence-band top, and states are counted down to −12 eV, or −17 for Bi 6s. A shell may have gaps between its marks, so its centre is a mean and needn't be a level. Weight in a distant band can pull a mark far out, and the centre too.", "The shares of the highest filled and the lowest empty state are means over any states that are degenerate with them. Those within 0.3 eV can differ, since a flatter band nearby can outweigh that state.", "The rest of the states lies in shells that aren't named, such as most elements' outer s, or in no orbital, as between the atoms. Most metals' empty p shells aren't projected on, so their neighbours' counts and shares take in part of that weight.", "These states are calculated without spin–orbit coupling, which would split Bi 6p.", "The remaining notes are on the crystal's structure and ground state.", "Without spin–orbit coupling, a wide gap in r²SCAN+rVV10 of an oxide of Bi is typically within about 10% of the measured edge of absorption.", "With spin–orbit coupling a gap in r²SCAN+rVV10 is usually too narrow, so it needn't be nearer the real one than the gap without."], "caution": "The crystal's structure or ground state is in some doubt; see the notes after the results.", "values": {"filled_shells": {"Bi 6s": {"electrons_per_atom": 1.7, "centre_eV": -7.78, "lower_mark_eV": -9.5, "upper_mark_eV": -0.5}, "Bi 6p": {"electrons_per_atom": 1.5, "centre_eV": -2.9, "lower_mark_eV": -5.6, "upper_mark_eV": -0.3}, "O 2p": {"electrons_per_atom": 5.1, "centre_eV": -2.85, "lower_mark_eV": -6.8, "upper_mark_eV": -0.8}, "H 1s": {"electrons_per_atom": 0.3, "centre_eV": -6.44, "lower_mark_eV": -8.3, "upper_mark_eV": -4.1}}, "shares_within_0.3_eV_of_the_valence_band_top_percent": {"O 2p": 75, "Bi 6s": 12, "Bi 6p": 11, "the rest": 2}, "shares_within_0.3_eV_of_the_conduction_band_bottom_percent": {"Bi 6p": 45, "O 2p": 17, "H 1s": 10, "Bi 6s": 5, "the rest": 22}, "shares_of_the_highest_filled_state_percent": {"O 2p": 79, "Bi 6s": 12, "Bi 6p": 6, "the rest": 2}, "shares_of_the_lowest_empty_state_percent": {"Bi 6p": 43, "O 2p": 17, "H 1s": 11, "Bi 6s": 6, "the rest": 23}}, "structure": {"cell": {"a": 6.268, "b": 6.856, "c": 7.814, "alpha": 88.69, "beta": 92.2, "gamma": 65.59}, "sites": [["Li", "2i", 0.0185, 0.155, 0.3825], ["Li", "2i", 0.1956, 0.3781, 0.5997], ["Li", "2i", 0.3321, 0.6294, 0.3765], ["Bi", "2i", 0.4661, 0.8855, 0.6862], ["O", "2i", 0.0812, 0.1237, 0.6315], ["O", "2i", 0.0967, 0.1213, 0.1216], ["O", "2i", 0.164, 0.3977, 0.3579], ["O", "2i", 0.2526, 0.6941, 0.1031], ["O", "2i", 0.2484, 0.3768, 0.9203], ["O", "2i", 0.3203, 0.6177, 0.6425], ["O", "2i", 0.4464, 0.8562, 0.4196], ["H", "2i", -0.0033, 0.8304, 0.2625], ["H", "2i", 0.0491, 0.8139, 0.9564], ["H", "2i", 0.1598, 0.963, 0.1125], ["H", "2i", 0.0986, 0.4445, 0.2427], ["H", "2i", 0.2089, 0.2757, -0.0117], ["H", "2i", 0.2445, 0.4923, -0.0002], ["H", "2i", 0.3189, 0.5627, 0.757], ["H", "2i", 0.4076, 0.6875, 0.0839]], "relaxed_in": "r²SCAN+rVV10", "starting_structure": "a calculated one from the Alexandria database"}, "ground_state": {"method": "r²SCAN+rVV10", "program": "our DFT code", "energy_above_hull_meV_per_atom": 22, "magnetic_order": "none"}, "notes_on_the_results": {"notes": ["The remaining notes are on the crystal's structure and ground state.", "The crystal's relaxation moved far from the starting structure."]}, "run_times": {"this_property": ["Our DFT code, r²SCAN+rVV10 single point with density of states (38 atoms, 80 k-points, 630-point k-mesh for the density of states): 1.8 min on 16 vCPUs (Intel Xeon)."]}}